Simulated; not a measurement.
{"formula": "CaWON2", "space_group": "P1", "property": "band gap", "method": {"name": "HSE06, without phonons or spin–orbit coupling, but for the values that name the coupling", "program": "dft", "known_error": "In our tests on 25 oxides of early transition metals to which it gave 2 to 4 eV, HSE06 missed the measured gap, mostly an edge of absorption, by 0.4 eV on average, and was usually too wide."}, "notes": ["HSE06's band edges were sought on its k-mesh, at points where the ground state's bands lie at or near their edges, and where its own levels pointed to a narrower gap. So a place that symmetry doesn't fix is usually taken from those bands, and is only rough.", "The change that spin–orbit coupling makes to the gap is from HSE06 made self-consistent with it.", "Coordinates of k are in the reciprocal axes of the conventional cell."], "values": {"band_gap_eV": 3.54, "gap_type": "indirect", "valence_top_at": "near k = (0.09, 0.05, 0.28)", "conduction_bottom_at": "near k = (−0.01, 0.41, 0.18)", "least_direct_gap_eV": 3.76, "least_direct_gap_at": "near k = (−0.12, 0.42, 0.14)", "band_gap_with_spin_orbit_eV": 3.52, "least_direct_gap_with_spin_orbit_eV": 3.71}, "structure": {"cell": {"a": 5.335, "b": 5.398, "c": 6.009, "alpha": 63.39, "beta": 89.03, "gamma": 60.72}, "sites": [["Ca", "1a", 0, 0, 0], ["Ca", "1a", 0.2832, 0.4513, 0.8301], ["W", "1a", 0.5112, 0.0178, 0.4798], ["W", "1a", 0.7802, 0.4675, 0.3488], ["O", "1a", 0.2416, 0.9434, 0.6586], ["O", "1a", 0.6836, 0.2477, 0.198], ["N", "1a", 0.0981, 0.45, 0.2073], ["N", "1a", 0.472, 0.8827, 0.1623], ["N", "1a", 0.6311, 0.1763, 0.6361], ["N", "1a", 0.829, 0.5703, 0.623]], "relaxed_in": "r²SCAN", "starting_structure": "a calculated one from the Open Quantum Materials Database"}, "ground_state": {"method": "r²SCAN", "program": "dft", "energy_above_hull_meV_per_atom": 44, "band_gap_eV": 2.76, "band_gap_with_spin_orbit_eV": 2.73, "magnetic_order": "none"}, "run_times": {"this_property": ["HSE06 single point with band energies, 2 runs (10 atoms): 6 s (3×3×3 k-mesh, bands at 3 k-points) and 14 s (100 k-points, bands at 9 k-points) on 16 vCPUs (AMD EPYC).", "HSE06+SOC single point with band energies (10 atoms, 3×3×3 k-mesh, bands at 3 k-points): 33 s on 16 vCPUs (AMD EPYC).", "Together these used 14 vCPU-minutes."]}}